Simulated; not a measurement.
{"material": "amorphous Al₆₄Sr₂₇Si₉ oxide", "nominal_atomic_percent": {"Al": 26.56, "O": 58.51, "Si": 3.73, "Sr": 11.2}, "how_its_cells_were_made": "The learned potential PET-MAD-S 1.6 cooled 6 melts of about 98 atoms (starting temperature 3200 to 4000 K) at 71 to 87 K/ps, with its pressure corrected to DFT's, to 45% of their starting temperature, and then to 300 K in a few ps. VASP, in r²SCAN+rVV10 without spin, then relaxed each glass's atoms and volume at 0 K. Springs kept the hot anions from pairing. So fast a quench leaves more disorder than a real glass has, and the composition may really crystallise or unmix.", "cell": "Number 2 of 6. One cell's values scatter about the glass's.", "atoms_in_the_cell": {"Al": 26, "O": 58, "Si": 4, "Sr": 11}, "structure": {"method": "A learned potential's quench, last relaxed in r²SCAN+rVV10 by our DFT code.", "cubic_cell_side_angstrom": 11.025, "positions_angstrom": {"Al": [[2.26, 7.39, 10.87], [0.26, 0.87, 1.47], [0.57, 2.49, 9.55], [8.68, 3.73, 3.37], [5.28, 7.24, 0.63], [4.97, 0.52, 8.74], [1.21, 7.27, 4.06], [7.28, 7.83, 5.92], [4.47, 7.73, 8.82], [0.38, 10.51, 4.37], [8.87, 2.59, 0.73], [6.38, 5.61, 4.59], [9.69, 10.93, 10.3], [4.68, 9.72, 6.39], [3.02, 10.58, 0.22], [8.79, 3.79, 9.07], [1.9, 2.32, 3.67], [7.44, 1.5, 3.44], [2.45, 2.53, 0.7], [7.14, 8.01, 3.07], [6.75, 5.5, 7.61], [7.32, 1.72, 9.56], [1.87, 3.01, 6.63], [7.86, 9.65, 7.92], [7.66, 5.59, 1.62], [3.82, 0.99, 5.17]], "O": [[0.54, 6.25, 5.41], [0.26, 3.79, 6.43], [9.69, 10.78, 4.12], [1.88, 0.85, 0.63], [10.47, 3.87, 9.4], [6.69, 10.91, 8.73], [1.98, 3.38, 10.34], [5.32, 6.34, 8.14], [10.15, 4.33, 4.05], [4.82, 4.94, 5.02], [0.53, 6.98, 10.74], [7.13, 0.05, 4.35], [7.25, 4.93, 3.26], [5.37, 8.26, 10.22], [1.76, 4.01, 4.51], [2.23, 1.74, 5.41], [4.07, 10.31, 4.85], [4.33, 10.92, 1.38], [6.12, 7.32, 4.31], [6.22, 5.76, 0.65], [8.14, 5.33, 8.62], [3.32, 3.98, 6.98], [1.83, 3.24, 2.13], [8.94, 4.38, 1.49], [3.61, 1.55, 3.34], [2.92, 7.18, 4.41], [8.54, 10.64, 6.52], [8.94, 9.58, 9.42], [4.19, 2.55, 0.95], [0.86, 8.97, 3.67], [10.4, 10.53, 0.85], [7.3, 6.01, 6.03], [0.63, 10.61, 6.07], [1.48, 2.07, 8.03], [7.84, 2.72, 4.64], [8.34, 8.04, 7.33], [0.83, 0.89, 3.2], [3.78, 8.69, 7.46], [3.6, 6.71, 0.92], [0.98, 6.41, 2.57], [2.93, 7.02, 9.29], [10.82, 0.8, 9.3], [8.34, 2.3, 8.19], [4.88, 2.37, 5.44], [8.31, 7.21, 2.03], [8.27, 0.89, 10.85], [7.8, 3.26, 10.47], [8.71, 2.1, 2.41], [8.15, 8.69, 4.51], [6.14, 1.47, 2.3], [5.58, 2.03, 9.35], [10.64, 2.27, 0.56], [2.31, 9.05, 0.51], [3.75, 10.82, 9.7], [5.89, 8.43, 1.88], [4.42, 0.37, 7.07], [5.97, 3.93, 7.21], [6.31, 9.18, 6.59]], "Si": [[0.33, 4.66, 5.04], [4.73, 3.79, 6.17], [4.59, 1.39, 2.02], [8.42, 10.27, 4.93]], "Sr": [[3.23, 5.26, 2.91], [9.88, 7.04, 8.82], [1.86, 10.65, 8.01], [6.53, 10.13, 0.23], [10.65, 8.25, 1.59], [10.27, 1.44, 6.84], [6.85, 1.58, 6.5], [3.58, 8.94, 2.95], [4.66, 4.22, 9.92], [0.27, 4.79, 0.87], [2.91, 6.46, 6.65]]}}, "density": {"method": "The volume that VASP's r²SCAN+rVV10 gave after the learned potential's quench.", "known_error": "It was 4% from the measured density (root mean square) in 45 oxide glasses and dense films.", "g_per_cm3": 3.35}, "thermal_conductivity": {"method": "Calculated by the harmonic theory of Allen and Feldman, in r²SCAN+rVV10 without spin, by our plane-wave PAW DFT code. That relaxed the cell's atoms again at its volume, to 0.003 eV/Å, and found its force constants by perturbation theory, at 500 eV and Γ. They were interpolated to 4×4×4 wavevectors, with the long-ranged forces of the Born charges. A mode's diffusivity sums its couplings to the others by the heat flux, and we gave that sum's delta function a Gaussian's standard deviation of 1.3 meV, which is four spacings of the lower half of the modes. The modes have Bose–Einstein statistics, and the structure is frozen at every temperature. Anharmonicity, the long free paths of sound waves, any electrons' heat and a film's interfaces are left out.", "known_error": "It usually reads low, and it failed its check on films. For about 55 bulk oxide glasses at room temperature, it gave a median 0.8 of the measured value, and 0.65 to 1.1 for eight in ten. About a quarter of those were measured as diffusivities, which we multiplied by our own heat capacities. For 19 oxide and nitride films the median was 0.8 too, but that range was 0.5 to 1.6, and it predicted the changes between one laboratory's films no better than assuming none. In–Zn and In–Ga–Zn oxides read 0.45 to 0.75, and no oxide of Hf or Zr could be checked. Other temperatures are nearly unchecked, and the cold values can be much lower still, as Si₃N₄'s was at 100 K.", "at_300_k_w_per_m_k": 0.854, "along_x_y_and_z_at_300_k_w_per_m_k": [0.797, 0.875, 0.889], "by_temperature_w_per_m_k": {"100 K": 0.41, "150 K": 0.58, "200 K": 0.702, "250 K": 0.79, "300 K": 0.854, "400 K": 0.936, "500 K": 0.984, "600 K": 1.01}}, "dielectric_response": {"method": "Perturbation theory in r²SCAN+rVV10 by our DFT code, on a shifted 2×2×2 mesh, with the ions' part from the harmonic modes at Γ. One soft mode can dominate that part in a cell.", "known_error": "These weren't themselves checked against measurements. In 356 oxide cells both constants were a median 2% above those of a method in VASP, whose static constant erred by about 25% against measured oxides. That one was 1.6 to 1.8 times too high for five of nine films with much La or Zr, and only 0.4 to 0.6 of the four highest measured constants, those of Nb₂O₅, SrTa₂O₆, LaLuO₃ and a bismuth borate.", "electronic_dielectric_constant": 2.73, "static_dielectric_constant": 19.3, "mean_born_charges_e": {"Al": 2.57, "O": -1.82, "Si": 3.02, "Sr": 2.42}}, "run_times": ["r²SCAN+rVV10 relaxation, perturbation theory with a field and Allen–Feldman sums in our DFT code (99 atoms): 408 s on 16 vCPUs (AMD EPYC)."]}